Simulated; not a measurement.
{"formula": "CsSc2F7", "space_group": "Cmmm", "property": "spin–orbit splittings at the band edges", "method": {"name": "r²SCAN with spin–orbit coupling", "program": "dft", "known_error": "In our tests on 11 semiconductors with no atom heavier than tellurium, r²SCAN's split-off energies were typically 5% under the measured ones (in Carrier and Wei, arXiv:cond-mat/0403409), while its gaps are usually too narrow, and its spin splittings have had only one test against measurement (Sakano et al., arXiv:1205.3005)."}, "notes": ["The bands, and so the gap, were made self-consistent with spin–orbit coupling, with no atom moved.", "The crystal has an inversion, which with time reversal keeps every level twofold, so no band's spins are split.", "Coordinates of k are in the reciprocal axes of the conventional cell.", "The remaining notes are on the crystal's structure and ground state.", "The gap of a halide in r²SCAN is typically 25 to 35% too narrow, by our tests."], "values": {"r²SCAN_gap_without_the_coupling_eV": 6.18, "r²SCAN_gap_with_the_coupling_eV": 6.17, "valence_top_at": "zone-boundary point k = (0.5, 0.5, 0.5)", "conduction_bottom_at": "zone-boundary point k = (0, 1, 0)", "valence_spin_splitting_meV": 0, "valence_spin_splitting_coefficient_α_eV_Å": 0, "conduction_spin_splitting_meV": 0, "conduction_spin_splitting_coefficient_α_eV_Å": 0}, "structure": {"cell": {"a": 6.512, "b": 11.096, "c": 4.116}, "sites": [["Cs", "2a", 0, 0, 0], ["Sc", "4j", 0, 0.31, 0.5], ["F", "2c", 0.5, 0, 0.5], ["F", "4i", 0, 0.3052, 0], ["F", "8q", 0.1903, 0.1515, 0.5]], "relaxed_in": "r²SCAN", "starting_structure": "a calculated one, made by putting other elements into a structure from the Materials Project or the Crystallography Open Database and relaxing it with the learned potential PET-OMat"}, "ground_state": {"method": "r²SCAN", "program": "dft", "energy_above_hull_meV_per_atom": 8, "magnetic_order": "none"}, "notes_on_the_results": {"notes": ["Without the coupling, neither edge is a threefold level that lies clear of the other bands, so no split-off energy is given."]}, "run_times": {"this_property": ["r²SCAN+SOC single point with band energies (10 atoms, 60 k-points, with a search for the band edges over many further k-points): 7 s on 16 vCPUs (Intel Xeon)."]}}